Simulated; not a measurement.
{"formula": "V6CrRh", "space_group": "Cmmm", "property": "altermagnetism and spin splitting", "method": {"name": "r²SCAN", "program": "dft", "known_error": "Its classing of a given order agreed with a second analysis for all 137 antiferromagnets in our tests, so it is as sure as the calculated order and structure."}, "notes": ["The remaining notes are on the crystal's structure and ground state.", "r²SCAN puts the magnetic metals Cr, Fe and Co too low in energy beside many of their compounds, so one that has been made can seem unstable, most of all where that element is among its competing phases."], "caution": "The crystal's structure or ground state is in some doubt; see the notes after the results.", "values": {"is_altermagnet": false, "largest_spin_moment_within_a_sphere_μB": 0.57}, "structure": {"cell": {"a": 5.921, "b": 8.476, "c": 4.133}, "sites": [["V", "4e", 0.25, 0.25, 0], ["V", "4h", 0.2381, 0, 0.5], ["V", "4j", 0, 0.2487, 0.5], ["Cr", "2a", 0, 0, 0], ["Rh", "2b", 0.5, 0, 0]], "relaxed_in": "r²SCAN", "starting_structure": "a calculated one from the Alexandria database"}, "ground_state": {"method": "r²SCAN", "program": "dft", "energy_above_hull_meV_per_atom": 23, "magnetic_order": "antiferromagnetic", "kind_of_order_is_decided_in_this_method": false}, "notes_on_the_results": {"notes": ["In the calculated order, spins are opposed in all of the Cr–V2 pairs at 2.50 Å and in all of the V2–V3 pairs at 2.54 Å. An element's sites are numbered as they come in the structure. The real crystal's pattern can be another.", "It isn't an altermagnet, since a translation takes one spin's atoms to the other's, which makes the two spins' bands the same at every k-point. None of the orders that were searched is one.", "The remaining notes are on the crystal's structure and ground state.", "The magnetic order is undecided, since the lowest states are too close to rank with confidence. Only some starts reach its moments, and DFT often gives such a metal moments that the real one lacks, so this one's may not be real.", "In its magnetic order, a distortion strains the crystal by up to 0.6%, which is averaged out in the structure that is given."]}}